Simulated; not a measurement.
{"formula": "Li4Al3Ge3O12I", "space_group": "P-43n", "property": "electric field gradients and quadrupole couplings", "method": {"name": "r²SCAN", "program": "dft", "known_error": "In our tests on 74 crystals, 83 quadrupole couplings of various elements lay typically 10% from the measured ones, and within 25% four times in five, though small ones can be far off."}, "notes": ["The gradients are for atoms at rest. Vzz is the tensor's principal value of largest size. A coupling is the size of eQVzz/h, for the isotope's tabulated quadrupole moment Q (Stone, IAEA, INDC(NDS)-0833, 2021).", "Spin–orbit coupling is left out, which can move the gradients at and beside I. In our tests it moved some heavy elements' by next to nothing, and Bi's in Bi₂Se₃ by over half.", "The remaining notes are on the crystal's structure and ground state.", "The gap in r²SCAN is typically 20 to 30% too narrow, by our tests.", "With spin–orbit coupling a gap in r²SCAN is usually too narrow, so it needn't be nearer the real one than the gap without."], "caution": "The crystal's structure or ground state is in some doubt; see the notes after the results.", "structure": {"cell": {"a": 8.725}, "sites": [["Li", "8e", 0.1897, 0.1897, 0.1897], ["Al", "6c", 0.25, 0.5, 0], ["Ge", "6d", 0.25, 0, 0.5], ["O", "24i", 0.0926, 0.3602, 0.6404], ["I", "2a", 0, 0, 0]], "relaxed_in": "r²SCAN", "starting_structure": "a calculated one from the Materials Project"}, "values": {"sites": {"Li": {"Vzz_1e21_V_per_m2": 0.102, "asymmetry": 0.0, "isotope": "7Li", "quadrupole_coupling_size_MHz": 0.099, "highest_NQR_line_MHz": 0.049}, "Al": {"Vzz_1e21_V_per_m2": 0.177, "asymmetry": 0.0, "Vzz_axis": "along ⟨100⟩", "isotope": "27Al", "quadrupole_coupling_size_MHz": 0.629, "highest_NQR_line_MHz": 0.189}, "Ge": {"Vzz_1e21_V_per_m2": 1.05, "asymmetry": 0.0, "isotope": "73Ge", "quadrupole_coupling_size_MHz": 4.97, "highest_NQR_line_MHz": 0.829}, "O": {"Vzz_1e21_V_per_m2": 8.82, "asymmetry": 0.5, "isotope": "17O", "quadrupole_coupling_size_MHz": 5.46, "highest_NQR_line_MHz": 1.57}, "I": {"Vzz_1e21_V_per_m2": 0.0}}}, "ground_state": {"method": "r²SCAN", "program": "dft", "energy_above_hull_meV_per_atom": 0, "magnetic_order": "none"}, "notes_on_the_results": {"notes": ["Among the atoms of Al, Vzz lies along 3 different directions.", "By Löwdin's projections, Al's p orbital along the axis of Vzz holds 0.38 electrons, and the two across it 0.40 each on average. These counts move charge from anions to cations, so they compare only between sites with like neighbours, and to about 0.03 electron. In our tests an imbalance of under 0.2 electron followed the gradient poorly.", "The remaining notes are on the crystal's structure and ground state.", "The competing phase LiI in space group P6_3mc has its ions in tetrahedra, and isn't the usual form, which is rock salt.", "The ground state's band edges weren't searched for again with spin–orbit coupling, so its gap with that may be too wide."]}, "run_times": {"this_property": ["r²SCAN single point with electric field gradients (46 atoms, 54 k-points): 40 s on 4 vCPUs (Intel Xeon).", "r²SCAN single point (46 atoms, 54 k-points): 63 s on 4 vCPUs (Intel Xeon).", "Together these used 6.9 vCPU-minutes."]}}